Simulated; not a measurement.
{"step": "AlCpI2* → AlCpI* + I*", "abbreviations": {"Cp": "cyclopentadienyl, C5H5"}, "face": "Al₃Sc(111)", "about": "Part of a network of reactions for the thermal atomic layer deposition of Al3Sc on itself. The slab was cut from the crystal at rev-vdW-DF2's lattice (a = 4.094 Å), and is 7.3 Å thick, with its lowest 50% of atoms held and Al and Sc outermost. In rev-vdW-DF2 it had the lowest surface energy of 9 endings of 5 low-index faces that aren't polar, each in its smallest cell, at chemical potentials midway between those of the film's equilibria with its two neighbouring solids. In rev-vdW-DF2's tests of this slab with Cl, CO and an adatom, a finer k-mesh than the energies' moved an energy of adsorption by up to 0.03 eV (2.3%), a wider cell (where the site was the same) by 0.04 eV (2.8%), and more held layers by 0.11 eV (7.6%), where the percentages are of those energies' mean size.", "method": "Plane-wave PAW DFT in our DFT code. rev-vdW-DF2 made the structures and vibrations, from starts that learned potentials proposed, and r²SCAN+rVV10, optB88-vdW and RPBE are single points on those structures. optB88-vdW is close kin to rev-vdW-DF2, so their agreement shows little, and RPBE has no dispersion, so it binds large fragments too weakly. A star marks what is adsorbed. Each fragment is alone in its cell on a clean face, where a film that grows is crowded and rough. Energies are electronic, with no zero-point energy unless they say so. The slab is Al48Sc16, with its lowest 32 atoms held, in a cell of 1.16 nm² by 25 Å, with a dipole correction. Its k-mesh is 2×2 shifted for structures and 3×3 shifted for energies, which are extrapolated from a Gaussian smearing of 0.2 eV. Each energy had a search for lower electronic states. rev-vdW-DF2's also tested for a magnet, and the other methods have spin only where it found one. Wavenumbers are with the slab held still, so by the reduced mass the stretch of a bond to one of its atoms is too low, by up to about half where that atom is much the lighter. Reactants and products are each at their lowest found, and apart, from runs that aren't among those timed here. Free molecules and solids were relaxed in rev-vdW-DF2 too, in cells and meshes of their own, and each method has one cutoff for them and the slab. Atoms count as bonded within 1.22 times the sum of their covalent radii plus 0.1 Å, and hollows of different stacking aren't told apart.", "search": "The learned potential PET-MAD began 18 scans and 40 guesses with the bonds half made, and refined the lowest, which it also tried at 24 other places. Another learned potential climbed from 32 copies of the lowest tops. DFT tried 3 of the lowest paths, and a lower one may exist. Moves between sites and conformers are taken to be faster than the step. One calculator jumped between all these structures, which is the likely cause of any warning on its trajectory's energy.", "known_errors": ["Against 15 barriers of small molecules on Ru, Rh, Ir and NiAl, derived from measurements (three are those of functionals that match molecular beams, one of them RPBE), the mean absolute error was 0.41 eV (46% of the mean size) in rev-vdW-DF2, 0.50 (55%) in r²SCAN+rVV10, 0.35 (39%) in optB88-vdW and 0.16 (18%) in RPBE. On average rev-vdW-DF2 put the 7 from the gas 0.56 eV (77%) too low, the 5 splittings on the surface 0.29 eV (31%) too low and the 3 recombinations 0.28 eV (22%) too high. In rev-vdW-DF2, 29 differences between them of over 0.2 eV (0.87 on average) were 58% off, and 86% had the right sign. So rev-vdW-DF2 missed our pass mark (0.2 eV and 25%, with differences under 50% off and 85% right in sign). RPBE met it. Trends between faces are barely tested. No measured case had a halogen, a precursor or a large ligand, or was on Mo or a silicide.", "In all 26 whole reactions that were checked against tabulated enthalpies (of metal halides, carbonyls and RuO₄), all four methods put the way from the gaseous precursor to the film too far uphill, by a mean 1.6 to 1.9 eV a molecule (47% to 57% of the mean size). Their spread doesn't show this error, and how it's shared among the steps is unknown.", "A random 162 steps were searched again on PET-MAD alone, about three times as hard and from another seed. In rev-vdW-DF2 its top was over 0.1 eV lower (about 14% of a typical barrier) in 24, and that much higher in 11. Only 10 of the lower ones were converged saddles that lead to the products, and those were at most 0.5 eV lower.", "As a test of the program alone, VASP made r²SCAN+rVV10 single points on the same structures for 1099 steps of smaller fragments without spin. Its barriers differed from our DFT code's by a mean 0.004 eV (0.6% of their mean size), and by at most 0.03."], "outcome": "The top is a saddle that was converged on DFT's forces, with a negative curvature along its mode. DFT relaxations from its two sides gave the structures before and after it. Those could stop at 0.05 eV/Å, so either may be a shelf and no true minimum.", "top_above_the_reactants_eV": {"rev-vdW-DF2": 0.08, "r²SCAN+rVV10": 0.11, "optB88-vdW": 0.09, "RPBE": 0.1, "range": "0.03 eV, of values near zero (0.03 eV without RPBE)"}, "top_above_the_free_molecule_eV": {"rev-vdW-DF2": -2.37, "r²SCAN+rVV10": -2.27, "optB88-vdW": -2.44, "RPBE": -0.79, "range": "1.65 eV, 84% of their mean size (0.17 eV without RPBE)", "signs": "agree"}, "reaction_energy_eV": {"rev-vdW-DF2": -0.12, "r²SCAN+rVV10": -0.15, "optB88-vdW": -0.03, "RPBE": -0.28, "range": "0.25 eV, 172% of their mean size (0.12 eV without RPBE)", "signs": "too near zero to tell"}, "rates": {"about": "By transition-state theory, at kT/h over the highest in free energy of the top and the two sides, with no tunnelling, diffusion or count of equivalent paths. Where two fragments meet, a constant is per site, and is to be multiplied by both coverages. The adsorbate's atoms vibrate harmonically on a rigid slab, with imaginary modes and those under 50 cm⁻¹ raised to that, which understates the entropy of what is loosely bound.", "°C": [200, 300, 400], "forward": {"rev-vdW-DF2_zero_point_change_to_the_top_eV": -0.01, "rev-vdW-DF2_prefactor_over_the_top_at_300_°C_per_s": "2.2e+12", "log10_rate_constant_per_s": {"rev-vdW-DF2": [11.5, 11.7, 11.8], "r²SCAN+rVV10": [11.2, 11.5, 11.6], "optB88-vdW": [11.4, 11.6, 11.7], "RPBE": [11.3, 11.5, 11.6], "range": [0.3, 0.2, 0.2], "range_without_RPBE": [0.3, 0.2, 0.2]}}, "backward": {"rev-vdW-DF2_zero_point_change_to_the_top_eV": -0.03, "rev-vdW-DF2_prefactor_over_the_top_at_300_°C_per_s": "6.3e+11", "log10_rate_constant_per_s": {"rev-vdW-DF2": [10.0, 10.3, 10.5], "r²SCAN+rVV10": [9.3, 9.7, 10.1], "optB88-vdW": [10.7, 10.9, 11.1], "RPBE": [8.0, 8.7, 9.1], "range": [2.7, 2.2, 2.0], "range_without_RPBE": [1.4, 1.2, 1.0]}}, "from_the_gas": {"about": "Of an ideal gas that is trapped at every collision, and then either leaves or takes this step, on 15 sites a nm².", "collisions_per_site_and_s_at_10_Pa": [4300.0, 3900.0, 3600.0], "log10_chance_per_collision": {"rev-vdW-DF2": [0.0, 0.0, 0.0], "r²SCAN+rVV10": [0.0, 0.0, 0.0], "optB88-vdW": [0.0, 0.0, 0.0], "RPBE": [0.0, 0.0, -0.1], "range": [0.0, 0.0, 0.1], "range_without_RPBE": [0.0, 0.0, 0.0]}}}, "in_rev-vdW-DF2": {"apart": {"AlCpI2*": "Al to 2 Al and 1 Sc; C to 1 Sc; I to 1 Sc (×2)", "AlCpI*": "Al to 2 Al and 1 Sc; I to 1 Al and 1 Sc", "I*": "I to 2 Al and 1 Sc"}, "along_the_path": {"before": {"eV_against_the_top_on_the_structures_mesh": -0.01, "parting_Al1–I12_Å": 2.9, "bonded": "Al to 2 Al and 1 Sc; C to 1 Sc; I to 1 Sc (×2)"}, "top": {"eV_against_the_top_on_the_structures_mesh": 0.0, "parting_Al1–I12_Å": 3.22, "bonded": "Al to 2 Al and 1 Sc; C to 1 Sc; I to 1 Sc (×2)"}, "after": {"eV_against_the_top_on_the_structures_mesh": -0.05, "parting_Al1–I12_Å": 4.02, "bonded": "Al to 2 Al and 1 Sc; C to 1 Sc; I to 1 Al and 1 Sc; I to 1 Sc"}}, "at_the_top": {"bonds_to_the_slab_Å": {"Al1–Al(s)": [2.63, 2.66], "Al1–Sc(s)": [3.04], "C4–Sc(s)": [2.7], "I12–Sc(s)": [2.95], "I13–Sc(s)": [3.07]}, "own_bonds_Å": {"C2–C4": 1.44, "C4–C6": 1.39, "Al1–C8": 2.07, "C6–C8": 1.46, "C2–C10": 1.38, "C8–C10": 1.47, "Al1–I12": 3.22, "Al1–I13": 2.67}, "bader_charge_e": -0.97, "bader_charges_e": {"Al1": 1.06, "C2": -0.06, "C4": -0.17, "C6": -0.08, "C8": -0.54, "C10": -0.08, "I12": -0.6, "I13": -0.71}, "work_function_eV": {"clean": 4.43, "with_it": 4.4}, "d_band_centre_of_the_bonded_atoms_when_clean_eV": 1.95, "largest_move_of_a_slab_atom_Å": 0.24, "wavenumbers_cm-1": "19i 31 36 42 62 64 76 87 103 106 141 162 190 254 390 578 639 711 752 762 811 815 870 887 960 978 1021 1054 1094 1216 1282 1367 1393 1467 2998 3025 3112 3120 3133", "structure_Å": "Al1 0.00 0.00 1.98; C2 -2.68 2.10 3.04; H3 -3.01 3.14 2.97; C4 -3.47 0.96 2.65; H5 -4.53 0.99 2.36; C6 -2.74 -0.19 2.92; H7 -3.10 -1.22 2.83; C8 -1.44 0.20 3.45; H9 -0.97 -0.41 4.23; C10 -1.48 1.66 3.55; H11 -0.68 2.28 3.94; I12 0.33 -3.15 2.54; I13 2.27 0.92 3.03; Sc(s) 2.00 1.11 -0.03; Al(s) -0.90 1.22 -0.17; Al(s) 0.58 -1.36 -0.24; Sc(s) -3.75 1.10 -0.03; Sc(s) -0.85 -3.87 -0.07"}}, "notes": ["No barrier was sought between the gas and its adsorbed state."], "run_times": ["a search for a fragment's poses with the learned potential PET-MAD (77 atoms): 1,059 s on 16 vCPUs (AMD EPYC).", "a search for a step's saddles with the learned potential PET-MAD (77 atoms): 766 s on 16 vCPUs (AMD EPYC).", "rev-vdW-DF2 search for a saddle and its ends in our DFT code, with the learned potential PET-MAD choosing the steps, 2 runs (77 atoms): 175 to 627 s each on 16 vCPUs (Intel Xeon).", "rev-vdW-DF2 relaxation of a slab in our DFT code (64 atoms): 17 s on 16 vCPUs (AMD EPYC).", "rev-vdW-DF2 single point on a slab in our DFT code, with a search for lower electronic states, 3 runs (64 to 77 atoms): 14 to 142 s each on 16 vCPUs (AMD EPYC).", "r²SCAN+rVV10 single point on a slab in our DFT code, with a search for lower electronic states, 2 runs (64 to 77 atoms): 59 to 109 s each on 16 vCPUs (AMD EPYC).", "optB88-vdW single point on a slab in our DFT code, with a search for lower electronic states, 2 runs (64 to 77 atoms): 23 to 51 s each on 16 vCPUs (AMD EPYC).", "RPBE single point on a slab in our DFT code, with a search for lower electronic states, 2 runs (64 to 77 atoms): 12 to 19 s each on 16 vCPUs (AMD EPYC).", "searches for saddles and their ends with a learned potential, and not DFT (77 atoms): 20 s on one shared H100.", "rev-vdW-DF2 force constants of an adsorbate by finite differences in our DFT code, 3 runs (77 atoms): 194 to 370 s each on 16 vCPUs (AMD EPYC)."]}